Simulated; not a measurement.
{"formula": "Mn2VO3(PO4)", "space_group": "Cm", "property": "band gap and magnetic moments under pressure", "method": {"name": "r²SCAN+U (U = 1.7 eV on Mn and 1 eV on V), from cells of slightly less and more volume with the shape and atoms relaxed, at 0 K", "program": "dft", "known_error": "In our tests of r²SCAN on nine mostly stiff crystals without moments, the gap's dE/d ln V was on average 1.0 eV from the measured one and its dE/dP 7 meV per GPa, though a soft crystal's error per GPa can be many times that, and those tests say nothing of a magnet's slopes."}, "notes": ["The remaining notes are on the crystal's structure and ground state.", "In our tests on oxides of divalent Mn or Ni, the gap in r²SCAN with a U was mostly too narrow, by up to 1.8 eV.", "r²SCAN+U can choose the wrong magnetic order, or give one to a crystal that really has none."], "values": {"gap_slope_with_pressure_meV_per_GPa": null, "gap_slope_with_log_volume_eV": null, "least_direct_gap_slope_with_log_volume_eV": null, "log_moment_slope_with_log_volume": null, "hydrostatic_bulk_modulus_GPa": null}, "structure": {"cell": {"a": 6.581, "b": 8.641, "c": 4.781, "beta": 102.82}, "sites": [["Mn", "4b", 0, 0.1919, 0], ["V", "2a", 0.2712, 0, 0.5934], ["P", "2a", 0.7306, 0, 0.4071], ["O", "2a", 0.1245, 0, 0.2522], ["O", "2a", 0.5298, 0, 0.5276], ["O", "2a", 0.9106, 0, 0.6767], ["O", "4b", 0.2325, 0.3537, 0.2259], ["O", "4b", 0.2649, 0.1647, 0.7868]], "relaxed_in": "r²SCAN+U (U = 1.7 eV on Mn and 1 eV on V)", "starting_structure": "a calculated one from the Materials Project"}, "ground_state": {"method": "r²SCAN+U", "program": "dft", "energy_above_hull_meV_per_atom": 0, "band_gap_eV": 1.61, "magnetic_order": "ferromagnetic"}, "notes_on_the_results": {"notes": ["Under pressure the cell's shape doesn't follow smoothly, so the numbers that follow may be far off, and don't count as results. With 2% less and more volume (steps of 0.02 in ln V), and the shape and atoms relaxed, in the same magnetic order, the pressure changes by +1.82 and −1.61 GPa, which is a bulk modulus of 85.6 GPa. Each 1% of volume changes a by 0.73%, b by 0.30% and c by 0.06%, and the angles too. The r²SCAN+U gap changes by −188 meV when squeezed and by +148 meV when stretched. Those make no single slope, as the top of the valence bands moves to another k-point when squeezed. The squeezed side alone gives a dE/d ln V of 9.38 eV and the stretched side 7.39, and neither counts as a result. The least direct gap changes by −155 meV when squeezed and by +148 meV when stretched, so its dE/d ln V is 7.57 eV and its dE/dP is −88.4 meV per GPa. The integral of the spin density's size, which is 0.92 μB per atom, changes by +0.25% when squeezed and by −0.20% when stretched, so d ln m/d ln V is −0.11. The net moment doesn't change."]}, "run_times": {"this_property": ["r²SCAN+U relaxation in a fixed cell, 9 runs (11 atoms, 288 k-points, spin-polarised): from 30 s (2 steps) to 54 s (7 steps) on 16 vCPUs (AMD EPYC), summing to 6.9 min.", "r²SCAN+U single point with band energies, 3 runs (11 atoms, 288 k-points, spin-polarised): from 22 s to 27 s (both of those: bands at 68 k-points) on 16 vCPUs (AMD EPYC), summing to 72 s.", "Together these used 2.2 vCPU-hours."]}}